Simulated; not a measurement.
{"formula": "ZnAlPSe", "space_group": "R3m", "property": "point defect", "of": {"defect": "Mg on Al's site"}, "method": {"name": "r²SCAN supercell at one k-point, searched from several starting structures in PBEsol, corrected for its size, and set against HSE06's band edges", "program": "VASP 6.6.1, with our DFT code for the band edges and the permittivity, and pydefect 0.10.1 for the correction", "known_error": "Twenty-four acceptors' levels were 0.26 eV from measured ones on average, and mostly too deep, and localised holes were up to 0.8 eV too deep; formation energies were 0.5 eV off for Schottky and Frenkel pairs, nearly all in halides, and a like calculation of neutral oxygen vacancies was 0.8 eV off."}, "notes": ["Charges from +1 to −1 were calculated, in a supercell of 48 atoms whose images lie 10.4 Å apart. There, at one mean-value k-point, away from Γ, VASP relaxed eight defect structures with PBEsol, and then, with r²SCAN, the best at each charge that the defect held. A relaxation stops, often at its first step in the second functional, once it is predicted to gain under 4 meV more in the first or 8 meV in the second, and that gain is counted. One that runs out of steps may have up to 50 meV left. The size correction (after Kumagai and Oba) uses a static permittivity of 9.4 to 9.6 by axis.", "The remaining notes are on the crystal's structure and ground state.", "The gap in r²SCAN is typically 20 to 30% too narrow, by our tests."], "caution": "Some of these results are doubtful; see the notes after them.", "values": {"host_band_gap_eV": 2.91, "stable_charges": [0, -1], "further_charges_may_be_stable": true, "transition_levels": [{"charges": "0/-1", "above_valence_band_eV": 0.33, "below_conduction_band_eV": 2.59}], "formation_energy_with_fermi_level_at_valence_band_top_eV": {"0": 1.82, "-1": 2.14}, "formation_energy_with_fermi_level_in_mid_gap_eV": 0.69, "growth_for_these_energies": {"favours_the_defect": "most", "chemical_potentials_from_elements_at_0_K_eV": {"Mg": -1.44, "Al": -1.09}, "in_equilibrium_with": ["the phases into which the crystal would decompose, in its place", "solid AlP from the Materials Project", "solid ZnSe from the Materials Project", "solid MgSe from the Materials Project", "solid ZnP₂ from the Materials Project", "solid Zn₃P₂ from the Materials Project"]}, "unpaired_electrons": {"0": 1, "-1": 0}}, "structure": {"cell": {"a": 3.924, "c": 19.337}, "sites": [["Zn", "3a", 0, 0, 0], ["Al", "3a", 0, 0, 0.4908], ["P", "3a", 0, 0, 0.1207], ["Se", "3a", 0, 0, 0.617]], "relaxed_in": "r²SCAN", "starting_structure": "a calculated one, made by putting other elements into a structure from the Materials Project or the Crystallography Open Database and relaxing it with the learned potential PET-OMat"}, "ground_state": {"method": "r²SCAN", "program": "our DFT code", "energy_above_hull_meV_per_atom": 9, "magnetic_order": "none"}, "notes_on_the_results": {"notes": ["Aligned by the mean electrostatic potential, HSE06's valence-band top lies 0.33 eV below r²SCAN's, and its conduction-band bottom 0.10 eV above r²SCAN's, whose gap is 2.49 eV with the supercell's settings. Unless it is said below, a deep level stays put while those edges move, so its depth changes by that edge's shift.", "At the level (0/−1) the hole is localised on a single P (one with 2 Al, 1 Mg and 1 Zn neighbours), though it is at the point of spreading. Its energy is taken from the orbital that it empties, in the distorted cell with that orbital filled, since r²SCAN would spread it out, and moves with the valence-band top from r²SCAN to HSE06. In our tests holes that spread this far over their neighbours came out 0.2 to 0.3 eV too deep in a cell of the usual size. So this acceptor may really be shallow. It isn't known whether the defect can turn positive, since no starting structure put a second hole into the first one's distortion.", "At a charge of −1, it has 3 P at 2.48 Å and 1 Se at 2.54 Å, where Al had 3 P at 2.37 Å and 1 Se at 2.44 Å. At a charge of 0 the defect has the localised hole. 42% of its orbital is on one P, with 15% in all on two more P and 7% on one Se nearby. The first P's bond to Zn, of 2.30 Å, lengthens by 0.03 Å, its 2 bonds to Al, of 2.33 Å, lengthen by 0.04 Å, and its bond to Mg, of 2.48 Å, lengthens by 0.27 Å. The P moves 0.21 Å relative to those neighbours.", "These energies put the crystal 9 meV per atom above its competing phases of other formulas, which is within the functional's error, so it is taken as level with them, which narrows the chemical potentials' range or fixes them.", "The following capture's numbers are only for information, and aren't settled, since the carrier is loosely trapped, and in GaN such a one's emission came out 0.8 eV too low. At a charge of 0 the defect can capture an electron from the conduction-band bottom, which frees 2.59 eV. The atoms then move, by 2.0 amu^½ Å in mass-weighted distance, and give 0.44 eV to phonons, so the emission peaks at 2.15 eV. Of that relaxation, 0.09 eV is the correction for the cell's size, mostly for the ions' polarisation beyond it. The motion and its forces are only those within the cell. By the forces that set off that motion, the phonons' mean energy is 36 meV, and so the Huang–Rhys factor is 12. That makes the band 0.29 eV wide at half its height in the cold, and 0.38 eV at 300 K. The two states' parabolas cross 2.6 eV up, which is the classical barrier to capture without light. Any error in HSE06's gap passes into these energies.", "With the Fermi level less than 0.77 eV below the conduction-band bottom its energy is below zero, so it would form until it had pushed the Fermi level back.", "Only the nearest neighbours are listed, so longer bonds may be left out. HSE06 often makes so wide a gap too narrow, by a few tenths of an eV or, in the widest, by over 2 eV, so levels may lie further from one edge or both than is given, and one just inside the true gap may be missed. The edges' error also passes into the formation energies of charged states, and of those with a shallow or localised carrier."]}, "run_times": {"this_property": ["Our DFT code, r²SCAN single point (4 atoms, 108 k-points): 4 s on 4 vCPUs (Intel Xeon 6975P-C).", "Our DFT code, HSE06 single point (4 atoms, 108 k-points): 13 s on 16 vCPUs (AMD EPYC).", "Our DFT code, r²SCAN single point with band energies (4 atoms, 256 k-points, bands at 4 k-points): 7 s on 4 vCPUs (AMD EPYC).", "Our DFT code, r²SCAN DFPT Γ-point phonons, permittivity and Born charges with their ground state (4 atoms, 196 k-points, further k-points of its own for the field's response): 34 s on 4 vCPUs (AMD EPYC).", "pydefect, finite-size charge corrections, 10 runs: 2 to 3 s each on 4 vCPUs (AMD EPYC), summing to 23 s.", "Its runs, timed or not, include those on the perfect crystal, and any on an element, but not those behind its hull of competing phases."]}}